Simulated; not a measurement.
{"formula": "Mg5Ag2", "space_group": "C2/c", "property": "electric field gradients and quadrupole couplings", "method": {"name": "r²SCAN", "program": "dft", "known_error": "In our tests on 74 crystals, 83 quadrupole couplings of various elements lay typically 10% from the measured ones, and within 25% four times in five, though small ones can be far off."}, "notes": ["The gradients are for atoms at rest. Vzz is the tensor's principal value of largest size. A coupling is the size of eQVzz/h, for the isotope's tabulated quadrupole moment Q (Stone, IAEA, INDC(NDS)-0833, 2021). A site's number counts its element's sites in the structure's order."], "caution": "Some of these results are doubtful; see the notes after them.", "values": {"sites": {"Mg1": {"Vzz_1e21_V_per_m2": -0.81, "asymmetry": 0.31, "Vzz_axis": "towards a neighbouring Ag", "isotope": "25Mg", "quadrupole_coupling_size_MHz": 3.89, "highest_NQR_line_MHz": 1.15}, "Mg2": {"Vzz_1e21_V_per_m2": 0.48, "asymmetry": 0.78, "Vzz_axis": "at 72° to its shortest bond (to Ag)", "isotope": "25Mg", "quadrupole_coupling_size_MHz": 2.32, "highest_NQR_line_MHz": 0.636}, "Mg3": {"Vzz_1e21_V_per_m2": -0.91, "asymmetry": 0.57, "Vzz_axis": "towards a neighbouring Ag", "isotope": "25Mg", "quadrupole_coupling_size_MHz": 4.38, "highest_NQR_line_MHz": 1.24}, "Ag": {"Vzz_1e21_V_per_m2": 2.36, "asymmetry": 0.18}}}, "structure": {"cell": {"a": 13.752, "b": 5.152, "c": 7.939, "beta": 97.47}, "sites": [["Mg", "4e", 0, 0.2496, 0.25], ["Mg", "8f", 0.121, 0.1842, 0.9489], ["Mg", "8f", 0.2175, 0.3402, 0.3213], ["Ag", "8f", 0.0859, 0.3137, 0.5957]], "relaxed_in": "r²SCAN", "starting_structure": "a calculated one from the Alexandria database"}, "ground_state": {"method": "r²SCAN", "program": "dft", "energy_above_hull_meV_per_atom": 29, "magnetic_order": "none"}, "notes_on_the_results": {"notes": ["At Ag, a coarser mesh of k-points may change the gradient by up to a quarter, or by 0.04 × 10²¹ V/m² where it is small."]}, "run_times": {"this_property": ["r²SCAN single point with electric field gradients, 2 runs (14 atoms): 21 s (360 k-points) and 40 s (756 k-points) on 16 vCPUs (Intel Xeon)."]}}